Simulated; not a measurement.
{"material": "amorphous Zn₅₆Sn₄₄ oxide", "nominal_atomic_percent": {"O": 59.02, "Sn": 18.03, "Zn": 22.95}, "how_its_cells_were_made": "The learned potential PET-MAD-S 1.6 cooled 6 melts of about 100 atoms (starting temperature 3100 to 3600 K) at 69 to 220 K/ps, with its pressure corrected to DFT's, to 45% of their starting temperature, and then to 300 K in a few ps. VASP, in r²SCAN+rVV10 without spin, then relaxed each glass's atoms and volume at 0 K. Springs kept the hot anions from pairing. So fast a quench leaves more disorder than a real glass has, and the composition may really crystallise or unmix.", "cell": "Number 5 of 6. One cell's values scatter about the glass's.", "atoms_in_the_cell": {"O": 59, "Sn": 18, "Zn": 23}, "structure": {"method": "A learned potential's quench, last relaxed in r²SCAN+rVV10 by our DFT code.", "cubic_cell_side_angstrom": 10.761, "positions_angstrom": {"O": [[2.34, 7.02, 8.53], [8.7, 10.43, 6.73], [3.42, 0.61, 4.83], [1.74, 2.87, 4.75], [3.82, 6.12, 5.94], [2.39, 3.98, 7.12], [0.03, 1.56, 10.55], [10.4, 1.98, 7.31], [8.34, 0.13, 4.1], [0.35, 1.92, 2.48], [5.63, 1.91, 2.3], [10.43, 9.93, 1.86], [7.72, 6.71, 9.31], [5.38, 9.99, 2.87], [8.56, 7.96, 2.25], [9.86, 4.78, 2.25], [7.67, 2.61, 6.51], [2.85, 1.47, 2.11], [0.75, 10.01, 8.12], [7.18, 10.24, 0.94], [8.39, 1.34, 9.07], [1.81, 4.3, 1.19], [8.52, 5.2, 7.17], [0.31, 4.37, 9.1], [6.2, 2.44, 10.37], [3.65, 7.68, 3.52], [7.29, 3.71, 3.57], [6.34, 5.43, 5.65], [8.36, 1.78, 1.61], [5.22, 7.21, 8.27], [5.87, 7.77, 0.15], [10.5, 6.76, 10.49], [8.56, 3.96, 9.53], [5.23, 2.03, 8.14], [5.85, 0.25, 5.78], [1.49, 5.72, 4.59], [10.63, 8.4, 4.86], [3.79, 9.5, 8.12], [7.17, 5.1, 1.04], [4.57, 3.13, 5.43], [2.65, 1.98, 10.03], [1.06, 7.39, 2.12], [9.1, 5.86, 4.61], [7.7, 7.86, 6.57], [6.08, 4.69, 8.59], [1.88, 9.4, 10.41], [2.68, 1.1, 7.41], [9.63, 3.06, 4.74], [4.42, 10.68, 10.43], [2.43, 8.66, 5.71], [9.33, 9.46, 10.09], [4.37, 4.76, 10.74], [2.14, 9.78, 3.28], [4.14, 4.84, 3.5], [6.6, 9.77, 8.73], [0.29, 0.49, 5.14], [10.4, 7.12, 7.78], [6.41, 6.89, 3.07], [5.18, 8.44, 5.67]], "Sn": [[4.4, 1.44, 6.45], [9.22, 1.31, 5.69], [1.67, 1.07, 3.77], [6.05, 5.81, 10.38], [2.58, 0.03, 9.15], [4.03, 9.55, 4.32], [7.06, 0.56, 2.65], [2.95, 4.4, 5.25], [7.04, 2.88, 8.5], [10.0, 2.64, 9.12], [3.59, 7.74, 7.17], [9.54, 5.77, 8.97], [6.82, 9.61, 6.74], [1.61, 7.66, 4.01], [1.52, 2.37, 0.9], [8.04, 4.29, 5.33], [6.77, 6.26, 7.43], [5.11, 6.53, 4.41]], "Zn": [[5.44, 3.23, 3.73], [0.8, 8.18, 9.11], [10.69, 4.83, 4.02], [4.9, 8.89, 9.65], [0.79, 9.7, 6.23], [9.88, 8.23, 0.88], [3.57, 4.83, 1.68], [6.59, 8.42, 1.92], [4.37, 0.52, 1.48], [7.64, 8.59, 9.95], [9.52, 9.27, 3.46], [1.83, 5.26, 8.33], [4.34, 2.94, 9.8], [9.4, 0.29, 0.66], [6.4, 0.49, 10.11], [8.19, 6.0, 2.62], [1.38, 2.37, 6.69], [7.03, 3.22, 1.2], [0.46, 5.7, 1.21], [1.51, 9.32, 1.48], [9.54, 7.17, 6.02], [9.43, 2.92, 2.7], [9.59, 10.43, 8.47]]}}, "density": {"method": "The volume that VASP's r²SCAN+rVV10 gave after the learned potential's quench.", "known_error": "It was 4% from the measured density (root mean square) in 45 oxide glasses and dense films.", "g_per_cm3": 6.11}, "thermal_conductivity": {"method": "Calculated by the harmonic theory of Allen and Feldman, in r²SCAN+rVV10 without spin, by our plane-wave PAW DFT code. That relaxed the cell's atoms again at its volume, to 0.003 eV/Å, and found its force constants by perturbation theory, at 500 eV and Γ. They were interpolated to 4×4×4 wavevectors, with the long-ranged forces of the Born charges. A mode's diffusivity sums its couplings to the others by the heat flux, and we gave that sum's delta function a Gaussian's standard deviation of 0.99 meV, which is four spacings of the lower half of the modes. The modes have Bose–Einstein statistics, and the structure is frozen at every temperature. Anharmonicity, the long free paths of sound waves, any electrons' heat and a film's interfaces are left out.", "known_error": "It usually reads low, and it failed its check on films. For about 55 bulk oxide glasses at room temperature, it gave a median 0.8 of the measured value, and 0.65 to 1.1 for eight in ten. About a quarter of those were measured as diffusivities, which we multiplied by our own heat capacities. For 19 oxide and nitride films the median was 0.8 too, but that range was 0.5 to 1.6, and it predicted the changes between one laboratory's films no better than assuming none. In–Zn and In–Ga–Zn oxides read 0.45 to 0.75, and no oxide of Hf or Zr could be checked. Other temperatures are nearly unchecked, and the cold values can be much lower still, as Si₃N₄'s was at 100 K.", "at_300_k_w_per_m_k": 0.781, "along_x_y_and_z_at_300_k_w_per_m_k": [0.753, 0.82, 0.771], "by_temperature_w_per_m_k": {"100 K": 0.449, "150 K": 0.583, "200 K": 0.674, "250 K": 0.737, "300 K": 0.781, "400 K": 0.835, "500 K": 0.865, "600 K": 0.882}}, "dielectric_response": {"method": "Perturbation theory in r²SCAN+rVV10 by our DFT code, on a shifted 2×2×2 mesh, with the ions' part from the harmonic modes at Γ. One soft mode can dominate that part in a cell.", "known_error": "These weren't themselves checked against measurements. In 356 oxide cells both constants were a median 2% above those of a method in VASP, whose static constant erred by about 25% against measured oxides. That one was 1.6 to 1.8 times too high for five of nine films with much La or Zr, and only 0.4 to 0.6 of the four highest measured constants, those of Nb₂O₅, SrTa₂O₆, LaLuO₃ and a bismuth borate.", "electronic_dielectric_constant": 4.25, "static_dielectric_constant": 13.6, "mean_born_charges_e": {"O": -2.06, "Sn": 3.98, "Zn": 2.18}}, "notes_on_the_results": {"remarks": ["1 of the 6 melts showed Bragg peaks at first, and ended amorphous only when cooled again, faster."]}, "run_times": ["r²SCAN+rVV10 relaxation, perturbation theory with a field and Allen–Feldman sums in our DFT code (100 atoms): 568 s on 16 vCPUs (AMD EPYC)."]}